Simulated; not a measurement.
{"material": "amorphous SiO₂/largely crystalline HfO₂ with an oxide layer of 75% Gd and 25% Li", "family": "dipole layers between amorphous silica and largely crystalline hafnia", "design": {"dopant": "Gd", "codopant": "Li", "share": 25}, "added_cations_1e14_per_cm2": {"Gd": 5.44, "Li": 1.81}, "method": "Learned potentials made this structure. NEP89 quenched the two films, and PET-MAD relaxed them, and then, with every mass set to 25 u, melted the middle of the stack at 5000 K, held it at 3200 K for 4.5 ps, cooled it to 1400 K in 9 ps and then to 100 K, and relaxed it. r²SCAN in VASP at 420 eV (PAW, Γ point, dipole correction) then relaxed it for up to 12 steps, towards 0.12 eV/Å. Atoms tagged 0 stayed where the potentials put them, and those tagged 2 moved as one body. A threshold shift is the vacuum step of a blank, which is the same stack with a layer of HfO₂, less this stack's. The learned potential is poor for open 4f shells, so it melted Y in place of Gd, and only the DFT relaxation tells the two apart. There Gd is trivalent, with its 4f electrons held in the core, so their levels are left out of the gap. Our DFT code has no PAW file of Eu, Gd or Yb with 4f in the core, so VASP calculated these cells. The undoped ones are our DFT code's.", "check_against_measurements": "This method missed its check: for six elements, differences between mean shifts were 0.32 V off, where 0.25 was allowed and predicting no change gives 0.44. That supports a large change's direction, and not its size. The other quantities are unchecked. Measured with Gd alone, in other stacks: about −0.35 V from a cap of unknown dose, though +0.11 V without the gate's silicon overlayer (Caraveo-Frescas et al., Applied Physics Letters, 2012). No measured shift was compared for Li.", "limits": "There is no silicon channel, gate metal or fixed charge, and the layer was put at the interface by hand. The potentials have no explicit long-range electrostatics. PET-MAD's energies favour large dipoles more than r²SCAN's do, so it probably exaggerates differences between layers. The slab's free faces can set its gap. The melt's height is fixed by an assumed volume for each oxide, which the added thickness mostly repeats.", "note": "This is one small glass. Its step scatters from glass to glass by 0.6 to 1.2 V, depending on the layer, so only the mean of many is a prediction. A state's shares are of its weight inside VASP's PAW spheres, and another division would give other shares.", "zero_of_the_shifts": "The blank only adds HfO₂ to HfO₂, which should shift nothing, yet its vacuum step lies 0.26 ± 0.05 V from that of the stack with no layer, for an unknown cause. So the zero of these shifts is unsure by about that much, and those from the blank were mostly more negative than the measured ones.", "threshold_shift_of_all_cells_V": {"mean": -0.629, "standard_error": 0.085, "cells": 126, "mean_from_the_stack_with_no_layer": -0.366}, "r2SCAN": {"vacuum_step_hafnia_less_silica_eV": -3.246, "slab_gap_eV": 1.424, "highest_filled_state_shares": {"Si": 0.02, "O": 0.98, "Hf": 0.0, "Gd": 0.0, "Li": 0.0}, "lowest_empty_state_shares": {"Si": 0.0, "O": 0.14, "Hf": 0.85, "Gd": 0.01, "Li": 0.0}, "threshold_shift_V": 1.314, "largest_force_left_eV_per_angstrom": 0.064, "dopants": {"Gd": {"effective_coordination_number": 5.67, "oxygen_bond_angstrom": 2.294, "share_of_its_oxygens_on_Si": 0.32, "share_of_its_oxygens_on_Hf": 0.75}, "Li": {"effective_coordination_number": 2.69, "oxygen_bond_angstrom": 1.901, "share_of_its_oxygens_on_Si": 1.0, "share_of_its_oxygens_on_Hf": 0.0}}, "Si_O_Si_bridges": 39, "oxygens_on_one_Si": 17, "O_O_bonds": 0}, "structure_from_the_learned_potentials": {"cell_angstrom": [10.5, 10.5, 29.0], "elements": "Si O O O O Si Si O O O Si O Si O O Si Si O Si Si O O O O O O O Si O O Si O O O O O O O Si O Si Si O O Si O Si O O O O Si O O O O Si O O O Si O O Si O O Si O O Si Si Si O Hf Hf O O O O O O O O Hf O Hf O O O O O Hf O Hf O Hf O O O O O Hf Hf O O Hf Hf O O O O O Hf Hf O O O O Hf Hf O O O O Hf Hf O O O O Hf Hf O O Hf Hf O Hf Hf O O O Hf O O Gd Gd Li O Gd O O Li O O Gd O O Gd O O Gd", "tags": "000001011011011100101010101100101100001101100101011011011110000110100100221222121111112221212121122121112212111222111122122112111222222112212211111111111111111111", "positions_angstrom": [[2.89, 8.423, 5.878], [7.888, 6.806, 6.227], [8.286, 2.009, 7.205], [9.665, 8.575, 5.73], [4.387, 8.602, 5.303], [9.771, 6.656, 12.496], [6.776, 9.222, 8.76], [2.688, 4.156, 11.097], [10.271, 8.192, 12.94], [8.072, 8.752, 7.896], [0.458, 1.678, 14.625], [9.84, 6.353, 10.87], [1.938, 3.24, 6.946], [6.712, 0.123, 9.631], [0.432, 0.368, 13.524], [9.327, 5.138, 9.929], [1.843, 8.073, 8.42], [3.144, 2.26, 6.466], [5.346, 6.781, 9.625], [1.388, 6.0, 6.42], [5.685, 5.311, 10.506], [4.971, 0.527, 5.713], [1.438, 1.095, 15.768], [1.742, 9.541, 5.521], [6.689, 4.354, 17.562], [8.966, 5.626, 8.415], [8.059, 4.375, 10.574], [0.155, 9.301, 14.058], [0.643, 9.047, 7.878], [0.4, 2.81, 6.641], [10.23, 1.946, 10.196], [2.182, 4.626, 6.183], [4.232, 0.775, 10.589], [9.621, 9.531, 15.342], [7.006, 9.18, 5.468], [5.868, 2.868, 6.158], [1.496, 6.551, 7.952], [10.315, 5.756, 6.123], [2.908, 8.031, 11.339], [6.528, 7.943, 9.736], [8.16, 8.385, 6.302], [5.18, 0.322, 14.94], [5.071, 0.958, 16.48], [10.125, 0.452, 6.251], [8.85, 5.644, 6.791], [1.314, 1.978, 10.677], [0.329, 9.528, 6.341], [1.935, 8.189, 10.019], [4.987, 1.571, 8.217], [10.457, 3.832, 10.006], [2.176, 5.42, 14.836], [9.874, 1.693, 7.222], [9.114, 1.598, 11.182], [2.877, 9.386, 12.196], [2.157, 7.042, 5.443], [4.916, 6.368, 8.197], [5.466, 1.228, 9.723], [1.058, 3.005, 13.89], [7.451, 3.85, 14.697], [5.635, 9.435, 7.633], [4.702, 1.822, 6.624], [6.578, 3.609, 8.519], [3.113, 8.473, 7.496], [0.854, 4.641, 14.387], [0.134, 5.474, 13.164], [1.97, 3.516, 8.53], [1.711, 3.518, 10.103], [10.328, 1.296, 8.707], [8.047, 4.34, 6.327], [6.555, 4.011, 10.06], [7.188, 3.207, 7.049], [5.518, 9.542, 6.02], [3.364, 2.09, 21.869], [10.363, 0.62, 23.262], [3.065, 7.376, 19.019], [6.859, 2.09, 21.874], [5.108, 4.577, 23.639], [5.114, 7.018, 23.69], [2.845, 9.662, 17.878], [5.115, 9.827, 23.635], [10.254, 4.489, 15.541], [0.139, 8.438, 17.851], [6.341, 7.183, 17.725], [3.292, 0.167, 19.615], [1.258, 3.309, 20.052], [10.37, 4.974, 19.564], [10.36, 4.618, 21.682], [10.358, 7.341, 21.877], [10.368, 9.869, 21.678], [8.586, 8.656, 19.972], [1.616, 9.824, 23.633], [5.464, 2.421, 17.909], [3.36, 4.618, 21.684], [7.182, 5.714, 14.386], [10.361, 2.092, 21.876], [5.068, 5.736, 16.975], [1.293, 0.654, 19.786], [3.361, 7.339, 21.879], [8.609, 4.577, 23.638], [8.861, 3.437, 20.107], [6.865, 7.337, 21.871], [8.251, 0.478, 16.134], [10.447, 9.581, 19.533], [8.81, 6.063, 19.067], [1.615, 1.766, 23.686], [3.364, 0.62, 23.26], [1.179, 9.873, 16.717], [8.607, 7.022, 23.697], [4.422, 1.096, 13.786], [3.523, 1.91, 18.768], [8.906, 0.755, 19.932], [3.367, 9.864, 21.679], [6.862, 5.871, 23.266], [8.61, 3.207, 22.164], [4.528, 8.716, 19.709], [5.288, 6.151, 14.977], [4.506, 5.929, 19.174], [3.616, 7.251, 17.058], [6.86, 0.622, 23.265], [8.611, 8.457, 22.162], [6.845, 0.26, 14.794], [1.609, 4.574, 23.638], [8.615, 9.83, 23.63], [8.207, 6.032, 15.993], [8.59, 3.808, 16.367], [1.61, 8.455, 22.162], [10.128, 3.659, 17.983], [5.55, 0.534, 19.094], [7.508, 9.666, 17.625], [5.109, 1.77, 23.692], [5.11, 3.209, 22.164], [5.114, 8.455, 22.163], [1.605, 7.016, 23.692], [6.862, 9.867, 21.681], [10.356, 5.87, 23.267], [7.299, 10.266, 19.64], [1.686, 5.853, 19.212], [1.612, 3.208, 22.162], [3.358, 5.869, 23.269], [7.612, 2.026, 17.248], [8.609, 1.77, 23.691], [6.862, 4.615, 21.683], [10.284, 2.078, 19.241], [8.219, 6.568, 12.952], [4.279, 7.41, 10.708], [6.755, 5.222, 19.575], [8.527, 7.56, 17.515], [7.47, 1.615, 11.793], [10.222, 0.461, 17.794], [3.176, 7.309, 14.491], [4.667, 9.26, 15.196], [5.384, 3.381, 19.894], [3.694, 5.546, 11.505], [9.465, 1.924, 15.284], [6.115, 2.524, 10.644], [3.236, 4.052, 19.333], [1.46, 8.795, 14.953], [1.662, 8.552, 20.089], [5.151, 9.159, 17.344], [2.63, 6.889, 12.457], [4.198, 3.944, 17.292], [2.964, 0.981, 12.218]]}, "structure_after_r2SCAN": {"cell_angstrom": [10.5, 10.5, 29.0], "elements": "Si O O O O Si Si O O O Si O Si O O Si Si O Si Si O O O O O O O Si O O Si O O O O O O O Si O Si Si O O Si O Si O O O O Si O O O O Si O O O Si O O Si O O Si O O Si Si Si O Hf Hf O O O O O O O O Hf O Hf O O O O O Hf O Hf O Hf O O O O O Hf Hf O O Hf Hf O O O O O Hf Hf O O O O Hf Hf O O O O Hf Hf O O O O Hf Hf O O Hf Hf O Hf Hf O O O Hf O O Gd Gd Li O Gd O O Li O O Gd O O Gd O O Gd", "tags": "000001011011011100101010101100101100001101100101011011011110000110100100221222121111112221212121122121112212111222111122122112111222222112212211111111111111111111", "positions_angstrom": [[2.89, 8.423, 5.878], [7.888, 6.806, 6.227], [8.286, 2.009, 7.205], [9.665, 8.575, 5.73], [4.387, 8.602, 5.303], [9.753, 6.48, 12.419], [6.776, 9.222, 8.76], [2.77, 3.95, 11.108], [10.259, 8.014, 12.8], [8.072, 8.752, 7.896], [0.39, 1.47, 14.522], [9.87, 6.241, 10.808], [1.938, 3.24, 6.946], [6.707, 0.122, 9.657], [0.428, 0.188, 13.395], [9.333, 5.039, 9.883], [1.843, 8.073, 8.42], [3.144, 2.26, 6.466], [5.393, 6.747, 9.626], [1.388, 6.0, 6.42], [5.732, 5.271, 10.574], [4.971, 0.527, 5.713], [1.334, 0.856, 15.689], [1.742, 9.541, 5.521], [6.534, 3.968, 17.307], [8.966, 5.626, 8.415], [8.079, 4.266, 10.546], [0.149, 9.118, 13.893], [0.643, 9.047, 7.878], [0.4, 2.81, 6.641], [10.222, 1.896, 10.205], [2.182, 4.626, 6.183], [4.187, 0.637, 10.529], [9.604, 9.3, 15.168], [7.006, 9.18, 5.468], [5.868, 2.868, 6.158], [1.496, 6.551, 7.952], [10.315, 5.756, 6.123], [2.892, 7.876, 11.3], [6.532, 7.956, 9.757], [8.16, 8.385, 6.302], [5.184, -0.018, 14.735], [4.994, 0.569, 16.282], [10.125, 0.452, 6.251], [8.85, 5.644, 6.791], [1.312, 1.879, 10.652], [0.329, 9.528, 6.341], [1.949, 8.194, 10.01], [4.987, 1.571, 8.217], [10.466, 3.739, 10.012], [2.097, 5.204, 14.795], [9.874, 1.693, 7.222], [9.134, 1.491, 11.2], [2.884, 9.14, 12.3], [2.157, 7.042, 5.443], [4.974, 6.292, 8.223], [5.412, 1.192, 9.709], [0.994, 2.813, 13.836], [7.389, 3.489, 14.395], [5.635, 9.435, 7.633], [4.702, 1.822, 6.624], [6.578, 3.609, 8.519], [3.113, 8.473, 7.496], [0.777, 4.439, 14.324], [0.084, 5.284, 13.099], [1.97, 3.516, 8.53], [1.741, 3.412, 10.1], [10.328, 1.296, 8.707], [8.047, 4.34, 6.327], [6.549, 3.95, 10.066], [7.188, 3.207, 7.049], [5.518, 9.542, 6.02], [3.177, 1.662, 21.589], [10.176, 0.192, 22.982], [2.903, 6.97, 18.748], [6.672, 1.662, 21.594], [4.922, 4.149, 23.359], [4.928, 6.59, 23.41], [2.735, 9.239, 17.661], [4.928, 9.399, 23.356], [10.126, 4.285, 15.443], [0.03, 8.105, 17.603], [6.219, 6.761, 17.53], [3.147, -0.238, 19.359], [1.062, 2.885, 19.798], [10.22, 4.553, 19.291], [10.174, 4.19, 21.402], [10.171, 6.913, 21.597], [10.182, 9.441, 21.398], [8.417, 8.241, 19.723], [1.429, 9.396, 23.353], [5.337, 2.033, 17.663], [3.174, 4.19, 21.404], [7.035, 5.334, 14.041], [10.175, 1.664, 21.596], [4.942, 5.34, 16.695], [1.124, 0.229, 19.467], [3.175, 6.911, 21.6], [8.423, 4.149, 23.358], [8.678, 3.03, 19.85], [6.679, 6.909, 21.591], [8.208, 0.162, 15.992], [10.274, 9.17, 19.289], [8.694, 5.661, 18.772], [1.429, 1.338, 23.406], [3.178, 0.192, 22.981], [1.061, 9.596, 16.546], [8.421, 6.594, 23.417], [4.464, 0.86, 13.64], [3.367, 1.474, 18.474], [8.718, 0.338, 19.711], [3.181, 9.436, 21.399], [6.675, 5.443, 22.986], [8.423, 2.779, 21.884], [4.368, 8.254, 19.515], [5.188, 5.783, 14.73], [4.321, 5.516, 18.883], [3.532, 6.882, 16.818], [6.674, 0.194, 22.985], [8.424, 8.029, 21.882], [6.837, -0.111, 14.632], [1.422, 4.146, 23.358], [8.429, 9.402, 23.35], [7.944, 5.635, 15.711], [8.437, 3.491, 16.101], [1.424, 8.027, 21.882], [9.968, 3.238, 17.75], [5.37, 0.082, 18.871], [7.394, 9.283, 17.397], [4.923, 1.342, 23.412], [4.924, 2.781, 21.884], [4.928, 8.027, 21.883], [1.419, 6.588, 23.412], [6.675, 9.439, 21.401], [10.17, 5.442, 22.988], [7.135, 9.843, 19.389], [1.508, 5.459, 18.935], [1.426, 2.78, 21.882], [3.172, 5.441, 22.989], [7.469, 1.677, 17.057], [8.423, 1.342, 23.411], [6.676, 4.187, 21.403], [10.073, 1.668, 18.994], [8.199, 6.389, 12.868], [4.307, 7.341, 10.719], [6.585, 4.888, 19.304], [8.419, 7.162, 17.208], [7.432, 1.097, 11.4], [9.982, 0.1, 17.553], [3.13, 7.094, 14.287], [4.646, 8.922, 14.943], [5.201, 2.958, 19.64], [3.761, 5.399, 11.332], [9.377, 1.663, 15.146], [6.059, 2.467, 10.627], [3.049, 3.624, 19.01], [1.434, 8.601, 14.81], [1.481, 8.133, 19.836], [5.048, 8.76, 17.113], [2.524, 6.63, 12.267], [4.096, 3.53, 16.995], [2.902, 0.789, 12.172]]}, "run_times": ["melt and quench of 2 cells with the learned potential PET-MAD, 64 runs (162 atoms): 2,185 to 7,418 s each on 4 vCPUs (AMD EPYC, Intel Xeon).", "r²SCAN relaxation in VASP, 126 runs (162 atoms): 1,263 to 5,955 s each on 16 vCPUs (AMD EPYC, Intel Xeon).", "HSE06 single point in VASP, 4 runs (162 atoms): 1,555 to 2,656 s each on 16 vCPUs (AMD EPYC)."]}